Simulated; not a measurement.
{"formula": "Na2PtRh2Se6", "space_group": "C2/m", "property": "orbital make-up of the electronic states", "method": {"name": "r²SCAN, with Löwdin's projections of the states", "program": "our DFT code", "known_error": "In our tests on 61 crystals, our DFT code and VASP agreed within 0.05 eV on a centre and 1 point on a share nine times in ten, but another choice of orbitals often changes a share by 10 to 60% of itself, and typically moves a centre by 0.1 eV, or by 0.3 for an early metal's d and 0.7 for a metal's p."}, "notes": ["Our DFT code projects the states on free atoms' orbitals, made orthogonal by Löwdin's method, and our own script averages over energy, so counts and shares are approximate.", "A shell's centre is the mean energy of the middle 80% of its filled states, over all its element's atoms, and its marks are the means around their 10% and 90% points. Its count includes its share of the bonds, so a formally empty shell has one too.", "Energies are from the valence-band top, and states are counted down to −12 eV, or −17 for Se 4p. A shell may have gaps between its marks, so its centre is a mean and needn't be a level. Weight in a distant band can pull a mark far out, and the centre too.", "The shares of the highest filled and the lowest empty state are means over any states that are degenerate with them. Those within 0.3 eV can differ, since a flatter band nearby can outweigh that state.", "The rest of the states lies in shells that aren't named, such as most elements' outer s, or in no orbital, as between the atoms. Most metals' empty p shells aren't projected on, so their neighbours' counts and shares take in part of that weight.", "These states are calculated without spin–orbit coupling, which would split Pt 5d and Se 4p."], "values": {"filled_shells": {"Pt 5d": {"electrons_per_atom": 8.4, "centre_eV": -3.69, "lower_mark_eV": -5.3, "upper_mark_eV": -1.5}, "Rh 4d": {"electrons_per_atom": 7.9, "centre_eV": -2.13, "lower_mark_eV": -4.5, "upper_mark_eV": -0.4}, "Se 4p": {"electrons_per_atom": 4.5, "centre_eV": -2.94, "lower_mark_eV": -5.3, "upper_mark_eV": -0.5}}, "shares_within_0.3_eV_of_the_valence_band_top_percent": {"Se 4p": 65, "Rh 4d": 30, "Pt 5d": 3, "the rest": 2}, "shares_within_0.3_eV_of_the_conduction_band_bottom_percent": {"Se 4p": 41, "Rh 4d": 20, "Pt 5d": 18, "the rest": 20}, "shares_of_the_highest_filled_state_percent": {"Se 4p": 59, "Rh 4d": 39, "the rest": 2}, "shares_of_the_lowest_empty_state_percent": {"Se 4p": 30, "Rh 4d": 25, "Pt 5d": 17, "the rest": 27}}, "structure": {"cell": {"a": 6.472, "b": 11.236, "c": 7.099, "beta": 107.47}, "sites": [["Na", "4g", 0, 0.1637, 0], ["Pt", "2c", 0, 0, 0.5], ["Rh", "4h", 0, 0.3322, 0.5], ["Se", "4i", 0.2713, 0, 0.308], ["Se", "8j", 0.229, 0.1677, 0.6883]], "relaxed_in": "r²SCAN", "starting_structure": "a calculated one from the Alexandria database"}, "ground_state": {"method": "r²SCAN", "program": "our DFT code", "energy_above_hull_meV_per_atom": 11, "magnetic_order": "none"}, "notes_on_the_results": {"notes": ["The remaining notes are on the crystal's structure and ground state.", "At its size, the gap in r²SCAN is typically 20 to 40% too narrow, by our tests, and can be under half the real one."]}, "run_times": {"this_property": ["Our DFT code, r²SCAN single point with density of states (11 atoms, 100 k-points, 800-point k-mesh for the density of states): 49 s on 16 vCPUs (Intel Xeon)."]}}